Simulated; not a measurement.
{"formula": "EuRu2GeAs", "space_group": "I4mm", "property": "orbital make-up of the electronic states", "method": {"name": "r²SCAN, with Löwdin's projections of the states", "program": "our DFT code", "known_error": "In our tests on 61 crystals, our DFT code and VASP agreed within 0.05 eV on a centre and 1 point on a share nine times in ten, but another choice of orbitals often changes a share by 10 to 60% of itself, and typically moves a centre by 0.1 eV, or by 0.3 for an early metal's d and 0.7 for a metal's p."}, "notes": ["Our DFT code projects the states on free atoms' orbitals, made orthogonal by Löwdin's method, and our own script averages over energy, so counts and shares are approximate.", "A shell's centre is the mean energy of the middle 80% of its filled states, over all its element's atoms, and its marks are the means around their 10% and 90% points. Its count includes its share of the bonds, so a formally empty shell has one too.", "Energies are from the Fermi level, and states are counted down to −12 eV, or −17 for Eu 5d, Ge 4s, Ge 4p, As 4s and As 4p. A shell may have gaps between its marks, so its centre is a mean and needn't be a level. Weight in a distant band can pull a mark far out, and the centre too.", "Densities of states are of both spins, and are converged to about 5%, except beside narrow peaks and in dips. Those at the Fermi level are averaged over about 0.1 eV, so beside a steep edge they take in its tail.", "The rest of the states lies in shells that aren't named, such as most elements' outer s, or in no orbital, as between the atoms. Most metals' empty p shells aren't projected on, so their neighbours' counts and shares take in part of that weight.", "The d shell of Eu is wide enough to take in part of the neighbours' states, so its weight in the filled states and at the Fermi level can be too high.", "These states are calculated without spin–orbit coupling, which would split Eu 4f.", "The remaining notes are on the crystal's structure and ground state.", "r²SCAN puts Eu's filled 4f levels too high, which narrows the gap of a compound of divalent Eu or closes it, and its volume can be 5% too small. It also binds trivalent Eu too weakly, by about 0.6 eV for each Eu atom beyond its usual error, in our test against measurement.", "r²SCAN can choose the wrong magnetic order in a metal."], "caution": "The crystal's structure or ground state is in some doubt; see the notes after the results.", "structure": {"cell": {"a": 4.231, "c": 10.294}, "sites": [["Eu", "2a", 0, 0, 0], ["Ru", "4b", 0, 0.5, 0.2479], ["Ge", "2a", 0, 0, 0.364], ["As", "2a", 0, 0, 0.6343]], "relaxed_in": "r²SCAN", "starting_structure": "a calculated one from the Open Quantum Materials Database"}, "values": {"filled_shells": {"Eu 5d": {"electrons_per_atom": 1.7, "centre_eV": null, "lower_mark_eV": null, "upper_mark_eV": -0.4}, "Eu 4f": {"electrons_per_atom": 6.8, "centre_eV": -0.39, "lower_mark_eV": -0.6, "upper_mark_eV": -0.2}, "Ru 4d": {"electrons_per_atom": 7.4, "centre_eV": -2.33, "lower_mark_eV": -4.8, "upper_mark_eV": -0.7}, "Ge 4s": {"electrons_per_atom": 1.3, "centre_eV": -9.19, "lower_mark_eV": -10.1, "upper_mark_eV": -5.5}, "Ge 4p": {"electrons_per_atom": 2.6, "centre_eV": -3.47, "lower_mark_eV": -5.5, "upper_mark_eV": -1.5}, "As 4s": {"electrons_per_atom": 1.4, "centre_eV": -12.08, "lower_mark_eV": -12.5, "upper_mark_eV": -8.2}, "As 4p": {"electrons_per_atom": 3.3, "centre_eV": -4.39, "lower_mark_eV": -5.8, "upper_mark_eV": -1.9}}, "states_at_the_fermi_level_per_eV_per_atom": 0.62, "mean_states_per_eV_per_atom_in_ranges_from_the_fermi_level": {"−1.5 to 0 eV": 1.72, "−0.3 to 0 eV": 1.63, "0 to 0.3 eV": 0.41, "0 to 1.5 eV": 0.42}, "shares_at_the_fermi_level_percent": {"Eu 4f": 42, "Ru 4d": 35, "Eu 5d": 7, "As 4p": 5, "Ge 4p": 5, "Ge 4s": 1, "As 4s": 1, "the rest": 4}, "states_at_the_fermi_level_per_eV_per_atom_of_its_element": {"Eu 5d": 0.23, "Eu 4f": 1.31, "Ru 4d": 0.55, "Ge 4s": 0.036, "Ge 4p": 0.14, "As 4s": 0.024, "As 4p": 0.15}}, "ground_state": {"method": "r²SCAN", "program": "our DFT code", "energy_above_hull_meV_per_atom": 0, "magnetic_order": "ferromagnetic", "kind_of_order_is_decided_in_this_method": false}, "notes_on_the_results": {"notes": ["Part of Eu 5d lies far down, among the s bands, which pull its lower mark down to −10.3 eV, and can pull its centre too, which comes out at −3.43 eV, so neither is given as a value.", "Within 1.5 eV of the Fermi level the density of states, per eV and atom and averaged over about 0.1 eV, is highest (4.65) at −0.45 eV. It stays above half of that from −0.58 to −0.23 eV. Within 1.5 eV of the Fermi level it is lowest (0.33) at +0.60 eV.", "The remaining notes are on the crystal's structure and ground state.", "The magnetic order is undecided, since the lowest states are too close to rank with confidence."]}, "run_times": {"this_property": ["Our DFT code, r²SCAN single point with density of states (5 atoms, 9×9×9 k-mesh, 17×17×17 k-mesh for the density of states, spin-polarised): 25 s on 16 vCPUs (AMD EPYC)."]}}